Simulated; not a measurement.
{"formula": "RhPt3B2", "space_group": "Pm", "property": "plasma frequency and Fermi velocity", "method": {"name": "r²SCAN", "program": "The DFT code and BoltzTraP2 26.3.1", "known_error": "In our tests on 28 metals, its plasma frequencies missed the measured ones by 13% in the median and were mostly too high, most of all in the magnets Fe and FeSn, at 1.7 and 2.6 times the measured."}, "notes": ["BoltzTraP2 interpolated the bands from 683 irreducible k-points. The sums over the Fermi surface are at 300 K, without spin–orbit coupling. The plasma frequency is Drude's, unscreened. All electrons are taken to have one mean free path λ, which isn't calculated. Correlations that make electrons heavier are left out."], "values": {"plasma_frequency_eV": 5.23, "rms_fermi_velocity_1e5_m_per_s": 6.64, "resistivity_times_mean_free_path_1e-16_ohm_m2": 12.7, "lowest_plasma_frequency_eV": 4.18, "highest_plasma_frequency_eV": 6.07, "resistivity_times_mean_free_path_along_best_axis_1e-16_ohm_m2": 9.74, "resistivity_times_mean_free_path_along_worst_axis_1e-16_ohm_m2": 18.5}, "structure": {"cell": {"a": 4.7, "b": 3.253, "c": 5.006, "beta": 90.7}, "sites": [["Rh", "1a", 0, 0, 0], ["Pt", "1a", 0.2603, 0, 0.5011], ["Pt", "1b", 0.4991, 0.5, 0.011], ["Pt", "1b", 0.7633, 0.5, 0.5106], ["B", "1a", 0.6269, 0, 0.7638], ["B", "1b", 0.1179, 0.5, 0.2433]], "relaxed_in": "r²SCAN", "starting_structure": "a calculated one from the Open Quantum Materials Database"}, "ground_state": {"method": "r²SCAN", "program": "dft", "energy_above_hull_meV_per_atom": 24, "magnetic_order": "none"}, "notes_on_the_results": {"notes": ["The plasma frequency is 6.07 eV at 3° from the normal to the bc plane, 5.25 at 3° from c and 4.18 along b, with a root mean square of 5.23. On their own k-mesh, these sums have 0.30 states per eV and atom at the Fermi level.", "The resistivity times λ is 9.74 × 10⁻¹⁶ Ω m² along a, 12.5 along c and 18.5 along b, with a harmonic mean of 12.7."]}, "run_times": {"this_property": ["r²SCAN single point with band energies (6 atoms, 560 k-points, bands at 267 k-points): 21 s on 4 vCPUs (AMD EPYC).", "r²SCAN single point with band energies, 2 runs (6 atoms, 560 k-points): 12 s (bands at 683 k-points) and 12 s (bands at 320 k-points) on 16 vCPUs (AMD EPYC).", "BoltzTraP2, band interpolation and Boltzmann transport, 2 runs (6 atoms, 4 bands): 9 s (267 irreducible k-points) and 11 s (683 irreducible k-points) on 4 vCPUs (AMD EPYC).", "Together these used 9.1 vCPU-minutes."]}}